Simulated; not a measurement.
{"series": "XPS lines: Sb in place of the Si on the dangling bonds in a stack of SiO₂ on Si(001)", "what_changes": "the site. The atom with the hole differs too, as each member says", "about": "These values are gathered from the members' own records, and the series may have further members that aren't given here. A pair of members is compared in the methods that have both. The methods disagree on it if two put it in opposite orders, each by more than any stated margin, and it's otherwise too close to tell if one is within that margin. Signs are counted likewise. A percentage is null where the mean size is within the margin. Agreement between methods doesn't show that they're right.", "quantities": [{"quantity": "the change that the defect makes in an atom's O 1s binding energy, in eV, with the defect in charge 0", "methods_and_checks": ["XPS binding energies by ΔSCF in VASP 6.6.1, with plane waves to 420 eV and PAW potentials, in the screened hybrid HSE06, the meta-GGA r²SCAN and the GGA PBEsol, each self-consistent. A binding energy is the total energy with one core electron taken from one atom, less the ground state's, with the atoms held. The valence electrons relax about the hole. The hole is spherical and has no spin, and the other core electrons are frozen, so there are no multiplets, spin–orbit splittings, satellites or widths. The structures were relaxed beforehand in our DFT code's HSE06. The runs have the one k-point (¼, ¼, ¼). The electron leaves the cell, and the hole's periodic images are removed by this study's own solution of Komsa and Pasquarello's model, with the layers' calculated optical permittivities. That leaves a lone hole at its nearest interface, with the thick layer on each side going on for ever, and with any layer of under 8.5 Å between them as it is. No layer has free carriers. The defect has the lowest form that a search found near its site, from starts that were built by rule or proposed by learned potentials. It's named as it was built, and its bonds show what it became. Only a few of the added and near atoms have a hole. Most near ones were picked for a bond to an added atom or for the largest change of their potential in our DFT code, so they aren't typical. Each charge has the spin that a search for lower electronic states found in our DFT code, and keeps it with the hole. Of the charges that stayed at the defect, those given are up to three that HSE06 has lowest as the Fermi level crosses the gap of Si, with the one at its top, and the neutral one of a bare O vacancy. None under −4 was tried, and those over +4 only for some impurities and added protons. The defect's own images are removed by that model too, with static permittivities, and its cell is lined up with the clean stack at the far atoms. Each binding energy is calculated as a difference from the same line in a gas, and put on an absolute scale by the measured O 1s at 539.9 eV in H₂O (as given in Huang, J. Chem. Theory Comput., 20, 7990, 2024). A shift uses no measured value. The valence edge of Si is its bulk's, at the layer's middle in the clean stack, in each functional's own bands, and a crystal's includes spin–orbit coupling. Its distance from this cell's last filled level is our DFT code's, with r²SCAN's for PBEsol. A measurement from the Fermi level is higher by that level's height over the edge. Against measurements, this study's HSE06 values (r²SCAN's at metals) were off on average by 0.32 eV (28.4%) in 55 shifts of atoms at interfaces or defects (with the right sign in 50 of the 51 of 0.3 eV or more), 0.33 eV (12.1%) in 16 shifts between layers (with the right sign in 16 of the 16 of 0.3 eV or more) and 0.42 eV (42% of a typical shift of 1 eV) in 38 lines counted from another element's or from a metal's Fermi level. Our marks are 25% with nine right signs in ten for each of the first two groups, and 0.5 eV for the third. By those, the first misses. Without GeO₂'s values, whose miss led us to change Ge's PAW file, the first group was 0.29 eV (26.6%) off, and the first misses. 49 more measured values have no calculated one. A measured peak's assignment to a bonding is itself often inferred, and some were measured on another shell, as Ga's and Ge's 3d. Of the shifts in the first two groups, O's 12 were 0.50 eV (32.1%) off. As a test of the frozen core, HSE06's shifts between gas molecules were set against all-electron ΔSCF in PySCF: O 1s was, on average over 15 shifts, 0.02 eV (1%) off. Each value is one atom's, in one small model, and atoms of one bonding differ by a few tenths of an eV in a glass. The core is frozen but for the hole."], "members": [{"member": "a dangling bond on Si, backed by three O, with Sb in place of the Si (built at H139 and Si138), 3.0 Å into the amorphous SiO₂ from interface 1: O176, bonded to the added Sb, with bonds to one Sb and one Si", "HSE06": -0.87, "r²SCAN": -0.87, "PBEsol": -0.83}, {"member": "a dangling bond on Si, backed by three O, with Sb in place of the Si (built at H139 and Si138), 3.0 Å into the amorphous SiO₂ from interface 1: O241, bonded to the added Sb, with bonds to one Sb and one Si", "HSE06": -0.93, "r²SCAN": -0.93, "PBEsol": -0.9}, {"member": "a dangling bond on Si, backed by three Si (a model of the Pb1 centre), with Sb in place of the Si (built at H136 and Si7), 0.3 Å into the Si from interface 2: O135, 3.6 Å from the defect's centre, with bonds to two Si", "HSE06": 0.04, "r²SCAN": 0.05, "PBEsol": 0.04}], "agreement": {"margin": 0.1, "all methods": {"on_each_member's_sign": {"agree": 2, "disagree": 0, "too_close_to_tell": 1}, "on_each_pair's_order": {"agree": 2, "disagree": 0, "too_close_to_tell": 1}}, "r²SCAN against HSE06": {"on_each_member's_sign": {"agree": 2, "disagree": 0, "too_close_to_tell": 1}, "on_each_pair's_order": {"agree": 2, "disagree": 0, "too_close_to_tell": 1}, "mean_difference": 0.00333, "mean_absolute_difference_as_percent_of_the_mean_size": 0.5, "mean_absolute_difference_in_changes_between_members_as_percent_of_their_mean_size": 1.0}, "PBEsol against HSE06": {"on_each_member's_sign": {"agree": 2, "disagree": 0, "too_close_to_tell": 1}, "on_each_pair's_order": {"agree": 2, "disagree": 0, "too_close_to_tell": 1}, "mean_difference": 0.0233, "mean_absolute_difference_as_percent_of_the_mean_size": 3.8, "mean_absolute_difference_in_changes_between_members_as_percent_of_their_mean_size": 4.1}}}, {"quantity": "the added atom's Sb 3d binding energy from the valence edge of Si, less that of gaseous SbH₃ from the vacuum, in eV, with the defect in charge 0", "methods_and_checks": ["XPS binding energies by ΔSCF in VASP 6.6.1, with plane waves to 420 eV and PAW potentials, in the screened hybrid HSE06, the meta-GGA r²SCAN and the GGA PBEsol, each self-consistent. A binding energy is the total energy with one core electron taken from one atom, less the ground state's, with the atoms held. The valence electrons relax about the hole. The hole is spherical and has no spin, and the other core electrons are frozen, so there are no multiplets, spin–orbit splittings, satellites or widths. The structures were relaxed beforehand in our DFT code's HSE06. The runs have the one k-point (¼, ¼, ¼). The electron leaves the cell, and the hole's periodic images are removed by this study's own solution of Komsa and Pasquarello's model, with the layers' calculated optical permittivities. That leaves a lone hole at its nearest interface, with the thick layer on each side going on for ever, and with any layer of under 8.5 Å between them as it is. No layer has free carriers. The defect has the lowest form that a search found near its site, from starts that were built by rule or proposed by learned potentials. It's named as it was built, and its bonds show what it became. Only a few of the added and near atoms have a hole. Most near ones were picked for a bond to an added atom or for the largest change of their potential in our DFT code, so they aren't typical. Each charge has the spin that a search for lower electronic states found in our DFT code, and keeps it with the hole. Of the charges that stayed at the defect, those given are up to three that HSE06 has lowest as the Fermi level crosses the gap of Si, with the one at its top, and the neutral one of a bare O vacancy. None under −4 was tried, and those over +4 only for some impurities and added protons. The defect's own images are removed by that model too, with static permittivities, and its cell is lined up with the clean stack at the far atoms. Each binding energy is calculated as a difference from the same line in a gas. A shift uses no measured value. The valence edge of Si is its bulk's, at the layer's middle in the clean stack, in each functional's own bands, and a crystal's includes spin–orbit coupling. Its distance from this cell's last filled level is our DFT code's, with r²SCAN's for PBEsol. A measurement from the Fermi level is higher by that level's height over the edge. Against measurements, this study's HSE06 values (r²SCAN's at metals) were off on average by 0.32 eV (28.4%) in 55 shifts of atoms at interfaces or defects (with the right sign in 50 of the 51 of 0.3 eV or more), 0.33 eV (12.1%) in 16 shifts between layers (with the right sign in 16 of the 16 of 0.3 eV or more) and 0.42 eV (42% of a typical shift of 1 eV) in 38 lines counted from another element's or from a metal's Fermi level. Our marks are 25% with nine right signs in ten for each of the first two groups, and 0.5 eV for the third. By those, the first misses. Without GeO₂'s values, whose miss led us to change Ge's PAW file, the first group was 0.29 eV (26.6%) off, and the first misses. 49 more measured values have no calculated one. A measured peak's assignment to a bonding is itself often inferred, and some were measured on another shell, as Ga's and Ge's 3d. As a test of the frozen core, HSE06's shifts between gas molecules were set against all-electron ΔSCF in PySCF: Sb 3d was, in one shift, 0.10 eV (3%) too large. Each value is one atom's, in one small model, and atoms of one bonding differ by a few tenths of an eV in a glass. The core is frozen but for the hole."], "members": [{"member": "a dangling bond on Si, backed by three O, with Sb in place of the Si (built at H139 and Si138), 3.0 Å into the amorphous SiO₂ from interface 1: Sb259, added, with bonds to three O", "HSE06": -4.86, "r²SCAN": -4.7, "PBEsol": -4.7}, {"member": "a dangling bond on Si, backed by three Si (a model of the Pb1 centre), with Sb in place of the Si (built at H136 and Si7), 0.3 Å into the Si from interface 2: Sb259, added, with bonds to three Si", "HSE06": -8.07, "r²SCAN": -7.87, "PBEsol": -7.66}], "agreement": {"margin": 0.1, "all methods": {"on_each_member's_sign": {"agree": 2, "disagree": 0}, "on_each_pair's_order": {"agree": 1, "disagree": 0}}, "r²SCAN against HSE06": {"on_each_member's_sign": {"agree": 2, "disagree": 0}, "on_each_pair's_order": {"agree": 1, "disagree": 0}, "mean_difference": 0.18, "mean_absolute_difference_as_percent_of_the_mean_size": 2.8, "mean_absolute_difference_in_changes_between_members_as_percent_of_their_mean_size": 1.2}, "PBEsol against HSE06": {"on_each_member's_sign": {"agree": 2, "disagree": 0}, "on_each_pair's_order": {"agree": 1, "disagree": 0}, "mean_difference": 0.285, "mean_absolute_difference_as_percent_of_the_mean_size": 4.4, "mean_absolute_difference_in_changes_between_members_as_percent_of_their_mean_size": 7.8}}}]}